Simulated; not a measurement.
{"formula": "KMo3Se3", "space_group": "P6_3/m", "property": "orbital make-up of the electronic states", "method": {"name": "r²SCAN, with Löwdin's projections of the states", "program": "our DFT code", "known_error": "In our tests on 61 crystals, our DFT code and VASP agreed within 0.05 eV on a centre and 1 point on a share nine times in ten, but another choice of orbitals often changes a share by 10 to 60% of itself, and typically moves a centre by 0.1 eV, or by 0.3 for an early metal's d and 0.7 for a metal's p."}, "notes": ["Our DFT code projects the states on free atoms' orbitals, made orthogonal by Löwdin's method, and our own script averages over energy, so counts and shares are approximate.", "A shell's centre is the mean energy of the middle 80% of its filled states, over all its element's atoms, and its marks are the means around their 10% and 90% points. Its count includes its share of the bonds, so a formally empty shell has one too.", "Energies are from the Fermi level, and states are counted down to −17 eV. A shell may have gaps between its marks, so its centre is a mean and needn't be a level. Weight in a distant band can pull a mark far out, and the centre too.", "Densities of states are of both spins, and are converged to about 5%, except beside narrow peaks and in dips. Those at the Fermi level are averaged over about 0.1 eV, so beside a steep edge they take in its tail.", "The empty d shell of K isn't projected on, though those of Ca, Sr and Ba are. So the other atoms' figures take in part of that weight, and can read up to about a fifth higher than they would beside one of those three.", "The rest of the states lies in shells that aren't named, such as most elements' outer s, or in no orbital, as between the atoms. Most metals' empty p shells aren't projected on, so their neighbours' counts and shares take in part of that weight.", "These states are calculated without spin–orbit coupling, which would split Se 4p."], "caution": "The crystal's structure or ground state is in some doubt; see the notes after the results.", "structure": {"cell": {"a": 9.186, "c": 4.49}, "sites": [["K", "2c", "1/3", "2/3", 0.25], ["Mo", "6h", 0.0313, 0.1789, 0.25], ["Se", "6h", 0.3581, 0.2948, 0.25]], "relaxed_in": "r²SCAN", "starting_structure": "a calculated one from the Materials Project"}, "values": {"filled_shells": {"K 3p": {"electrons_per_atom": 6.0, "centre_eV": -15.26, "lower_mark_eV": -15.3, "upper_mark_eV": -15.1}, "Mo 4d": {"electrons_per_atom": 5.1, "centre_eV": -3.31, "lower_mark_eV": -6.1, "upper_mark_eV": -1.6}, "Se 4p": {"electrons_per_atom": 4.6, "centre_eV": -4.07, "lower_mark_eV": -5.9, "upper_mark_eV": -1.9}}, "states_at_the_fermi_level_per_eV_per_atom": 0.01, "mean_states_per_eV_per_atom_in_ranges_from_the_fermi_level": {"−1.5 to 0 eV": 0.13, "−0.3 to 0 eV": 0.034, "0 to 0.3 eV": 0.13, "0 to 1.5 eV": 0.61}, "shares_at_the_fermi_level_percent": {"Mo 4d": 81, "Se 4p": 15, "the rest": 4}, "states_at_the_fermi_level_per_eV_per_atom_of_its_element": {"Mo 4d": 0.019, "Se 4p": 0.003}}, "ground_state": {"method": "r²SCAN", "program": "our DFT code", "energy_above_hull_meV_per_atom": 0, "magnetic_order": "none"}, "notes_on_the_results": {"notes": ["Within 1.5 eV of the Fermi level the density of states, per eV and atom and averaged over about 0.1 eV, is highest (1.28) at +1.10 eV. It stays above half of that from +0.73 to +1.28 eV. Unaveraged, it is under 0.002, as in a gap or a very light band, from about −0.23 to +0.23 eV.", "The remaining notes are on the crystal's structure and ground state.", "The ground state's bands, in r²SCAN, touch or overlap only slightly, and that functional can close a real gap."]}, "run_times": {"this_property": ["Our DFT code, r²SCAN single point with density of states (14 atoms, 112 k-points, 1,215-point k-mesh for the density of states): 27 s on 16 vCPUs (AMD EPYC)."]}}